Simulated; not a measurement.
{"formula": "Rb2Mg3SnAs4", "space_group": "Cm", "property": "band gap", "method": {"name": "HSE06, without phonons or spin–orbit coupling, but for the values that name the coupling", "program": "dft", "known_error": "In our tests on 27 semiconductors to which it gave under 1 eV, HSE06 missed the measured gap by 0.2 eV on average."}, "notes": ["The change that spin–orbit coupling makes to the gap is from HSE06 made self-consistent with it.", "In our tests on 16 gaps under 4 eV, HSE06 with the coupling was 0.2 eV narrower than measured on average, and it can be 1 eV narrower in an ionic crystal."], "caution": "Some of these results are doubtful; see the notes after them.", "structure": {"cell": {"a": 18.457, "b": 4.397, "c": 7.634, "beta": 114.41}, "sites": [["Rb", "2a", 0, 0, 0], ["Rb", "2a", 0.4961, 0, 0.4916], ["Mg", "2a", 0.1791, 0, 0.5224], ["Mg", "2a", 0.293, 0, 0.9707], ["Mg", "2a", 0.6771, 0, 0.9968], ["Sn", "2a", 0.8017, 0, 0.4521], ["As", "2a", 0.1357, 0, 0.8017], ["As", "2a", 0.3503, 0, 0.6848], ["As", "2a", 0.6459, 0, 0.3092], ["As", "2a", 0.8503, 0, 0.1758]], "relaxed_in": "r²SCAN+rVV10", "starting_structure": "a calculated one, made by putting other elements into a structure from the Materials Project or the Crystallography Open Database and relaxing it with the learned potential PET-OMat"}, "values": {"band_gap_eV": 0.31, "gap_type": "direct", "valence_top_at": "Γ", "conduction_bottom_at": "Γ", "least_direct_gap_eV": 0.31, "band_gap_with_spin_orbit_eV": 0.25, "least_direct_gap_with_spin_orbit_eV": 0.25}, "ground_state": {"method": "r²SCAN+rVV10", "program": "dft", "energy_above_hull_meV_per_atom": 0, "band_gap_eV": 0.0, "band_gap_with_spin_orbit_eV": 0.0, "magnetic_order": "none"}, "notes_on_the_results": {"notes": ["In so narrow a gap the coupling may have inverted the bands, which this calculation doesn't check.", "The remaining notes are on the crystal's structure and ground state.", "The ground state's bands, in r²SCAN+rVV10, touch or overlap only slightly, and that functional can close a real gap."]}, "run_times": {"this_property": ["HSE06 single point with band energies, 8 runs (10 atoms): from 24 s (16 k-points, bands at 4 k-points) to 60 s (48 k-points, bands at 5 k-points) on 16 vCPUs (Intel Xeon), summing to 5.4 min.", "HSE06+SOC single point (10 atoms, 36 k-points): 4.5 min on 16 vCPUs (Intel Xeon).", "HSE06+SOC single point with band energies (10 atoms, 36 k-points, bands at 5 k-points): 2.7 min on 32 vCPUs (Intel Xeon).", "Together these used 4.1 vCPU-hours."]}}